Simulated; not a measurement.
{"formula": "La2Mo2Ge2C", "space_group": "C2/m", "property": "plasma frequency and Fermi velocity", "method": {"name": "r²SCAN", "program": "The DFT code and BoltzTraP2 26.3.1", "known_error": "In our tests on 28 metals, its plasma frequencies missed the measured ones by 13% in the median and were mostly too high, most of all in the magnets Fe and FeSn, at 1.7 and 2.6 times the measured."}, "notes": ["BoltzTraP2 interpolated the bands from 2944 irreducible k-points. The sums over the Fermi surface are at 300 K, without spin–orbit coupling. The plasma frequency is Drude's, unscreened. All electrons are taken to have one mean free path λ, which isn't calculated. Correlations that make electrons heavier are left out."], "structure": {"cell": {"a": 11.371, "b": 4.005, "c": 7.532, "beta": 124.73}, "sites": [["La", "4i", 0.4269, 0, 0.7008], ["Mo", "4i", 0.2011, 0, 0.0716], ["Ge", "4i", 0.1443, 0, 0.6824], ["C", "2a", 0, 0, 0]], "relaxed_in": "r²SCAN", "starting_structure": "a calculated one from the Alexandria database"}, "values": {"plasma_frequency_eV": 2.25, "rms_fermi_velocity_1e5_m_per_s": 3.87, "resistivity_times_mean_free_path_1e-16_ohm_m2": 40.4, "lowest_plasma_frequency_eV": 2.11, "highest_plasma_frequency_eV": 2.4, "resistivity_times_mean_free_path_along_best_axis_1e-16_ohm_m2": 36.5, "resistivity_times_mean_free_path_along_worst_axis_1e-16_ohm_m2": 46.9}, "ground_state": {"method": "r²SCAN", "program": "dft", "energy_above_hull_meV_per_atom": 29, "magnetic_order": "none"}, "notes_on_the_results": {"notes": ["The plasma frequency is 2.40 eV at 3° from [10−1], 2.23 at 24° from the normal to the ab plane and 2.11 along b, with a root mean square of 2.25. On their own k-mesh, these sums have 0.26 states per eV and atom at the Fermi level.", "The resistivity times λ is 36.5 × 10⁻¹⁶ Ω m² at 2° from c, 39.1 at 2° from the normal to the bc plane and 46.9 along b, with a harmonic mean of 40.4."]}, "run_times": {"this_property": ["r²SCAN single point with band energies, 8 runs (7 atoms, 360 k-points): from 9 s (bands at 148 k-points) to 26 s (bands at 1,472 k-points) on 16 vCPUs (AMD EPYC), summing to 2.5 min.", "BoltzTraP2, band interpolation and Boltzmann transport, 4 runs (7 atoms, 3 bands): from 3 s (148 irreducible k-points) to 42 s (2,944 irreducible k-points) on 4 vCPUs (Intel Xeon), summing to 54 s.", "Together these used 44 vCPU-minutes."]}}